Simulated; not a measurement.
{"formula": "BiAuS2", "space_group": "R-3m", "property": "relaxed structure and formation energy", "method": {"name": "r²SCAN+rVV10", "program": "dft", "known_error": "On compounds with a large volume per atom in our tests, it missed measured formation enthalpies by 0.06 eV per atom and volumes by 1.7% on average. Its competing phases and elements may have used any of our builds. Put on one zero, their energies agreed within 0.13 meV per atom in nine of ten, but about one magnetic run in fifty ended in another state."}, "notes": ["A learned potential took the relaxation's first steps, and DFT finished it. No distortion of lower symmetry was looked for, except any that an order of spins or orbitals brings, so the crystal may be unstable against one.", "The values with spin–orbit coupling rest on a further run, with no atom moved. All the others leave it out. In our tests on four compounds of Pb, formation energies lay 0.12 eV per atom below measured enthalpies on average without the coupling, and 0.03 below with it.", "The hull is built from a list of measured and predicted phases of these elements, in the same method. Most of those were relaxed by a learned potential and then loosely by DFT, which in a few left the potential's cell as it was.", "In our tests the cohesive energies of 22 transition metals missed by 0.4 eV per atom on average, and a compound carries its elements' errors in proportion.", "Without spin–orbit coupling, which lowers free atoms of Tl, Pb, Bi and Po, the cohesive energy is too high.", "The formation energy is relative to rhombohedral Bi, fcc Au and orthorhombic S₈.", "Without spin–orbit coupling, the gap in r²SCAN+rVV10 of a compound of Pb, Bi or Po can be far wider than the real one, as it is in PbTe and Bi₂Te₃.", "With spin–orbit coupling a gap in r²SCAN+rVV10 is usually too narrow, so it needn't be nearer the real one than the gap without."], "structure": {"cell": {"a": 4.165, "c": 22.36}, "sites": [["Bi", "3a", 0, 0, 0], ["Au", "3b", 0, 0, 0.5], ["S", "6c", 0, 0, 0.3987]], "relaxed_in": "r²SCAN+rVV10", "before_relaxation": {"source": "a calculated one from the Alexandria database", "space_group": "R-3m", "cell": {"a": 4.28, "c": 22.284}, "sites": [["Bi", "3a", 0, 0, 0], ["Au", "3b", 0, 0, 0.5], ["S", "6c", 0, 0, 0.3971]]}}, "values": {"formation_energy_eV_per_atom": -0.214, "energy_above_hull_meV_per_atom": 91, "cohesive_energy_eV_per_atom": 3.34, "band_gap_eV": 1.01, "gap_is_direct": false, "least_direct_gap_eV": 1.85, "density_g_per_cm3": 6.97, "volume_Å3_per_atom": 27.99, "magnetic_order": "none", "formation_energy_with_spin_orbit_eV_per_atom": -0.12, "band_gap_with_spin_orbit_eV": 0.42, "least_direct_gap_with_spin_orbit_eV": 1.15, "dimensions_of_bonding": 3, "is_polar": false, "nearest_neighbours_Å": {"Au–S": 2.26, "Bi–S": 2.81}, "neighbours": {"Bi": "6 S at 2.81 Å [BiS₆ octahedron, angles 85 to 95°]", "Au": "2 S at 2.26 Å (180° apart)", "S": "1 Au at 2.26 Å and 3 Bi at 2.81 Å"}, "lowest_mixture_of_other_formulas": [{"formula": "Bi2S3", "space_group": "Pnma", "share_of_atoms": 0.625, "formation_energy_eV_per_atom": -0.454, "structure_is_from": "the Materials Project"}, {"formula": "AuS", "space_group": "C2/m", "share_of_atoms": 0.25, "formation_energy_eV_per_atom": -0.089, "structure_is_from": "our own calculations"}, {"formula": "Au", "share_of_atoms": 0.125}], "energy_above_that_mixture_meV_per_atom": 91}, "notes_on_the_results": {"notes": ["Through its 6 S, Bi shares edges with 6 Bi. That count leaves out Au.", "Another structure of this formula, one built by analogy with a form of AgBiS₂, in space group P3_221, lies 36 meV per atom below the crystal. That structure has a formation energy of −0.251 eV per atom and 24.4 Å³ per atom, and is listed with 12 atoms in its primitive cell. On its own mesh of k-points, that structure's gap is 0.9 eV in r²SCAN+rVV10 (a full calculation, which looks between those k-points, may find it up to 1 eV narrower, or closed).", "No moments survive from a start with parallel spins.", "The band gap is indirect, from a point near k = (0.26, 0.26, 1.5) to Γ. The least direct gap lies at Γ. Here k is in the reciprocal axes of the conventional cell."]}, "run_times": {"relaxation_and_ground_state": ["The learned potential PET-MAD, first guess at the structure, which DFT may not use (4 atoms): 14 s on 4 vCPUs (Intel Xeon).", "r²SCAN+rVV10 single point, 3 runs (4 atoms): from 7 s (81 k-points, spin-polarised) to 7 s (50 k-points) on 4 vCPUs (AMD EPYC), summing to 21 s.", "r²SCAN+rVV10 relaxation (4 atoms, 196 k-points, 5 steps): 10 s on 4 vCPUs (AMD EPYC).", "r²SCAN+rVV10 single point with band energies, 6 runs (4 atoms, 100 k-points): from 6 s (bands at 15 k-points) to 9 s (bands at 69 k-points) on 4 vCPUs (AMD EPYC), summing to 42 s.", "r²SCAN+rVV10+SOC single point with band energies (4 atoms, 50 k-points, bands at 11 k-points): 7 s on 4 vCPUs (AMD EPYC).", "r²SCAN+rVV10+SOC single point with band energies (4 atoms, 50 k-points, with a search for the band edges over many further k-points): 8 s on 16 vCPUs (AMD EPYC).", "Together these used 8.4 vCPU-minutes."]}}